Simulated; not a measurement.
{"property": "XPS core-level shifts at a defect", "host": "4H-SiC", "formula": "SiC", "space_group": "P6_3mc", "defect": "B on a site of C next to a vacancy of Si", "symbol": "B_C–v_Si(-3)", "charge": -3, "series": ["Core-level shifts of B in 4H-SiC", "Core-level shifts of the host's atoms around a guest on a site of C next to a vacancy of Si in 4H-SiC"], "method": "Every value is calculated by DFT, and not measured, in the plane-wave PAW program VASP 6.6.1. The cell has 160 sites, on a lattice from r²SCAN in our DFT code, with one mean-value k-point, a cutoff of 410 eV and the PAW files B_GW, C and Si_GW. The start is the lowest state of this charge in an earlier search of many sites, shapes and spins, in r²SCAN and HSE06. Its relaxation is in the meta-GGA r²SCAN, as a closed shell. That state's bonds, charges and core levels are used to choose at most three atoms, within 5.5 Å of the defect. On that structure, r²SCAN, the screened hybrid HSE06 and the GGA PBEsol give each one's binding energy as the difference of two total energies (ΔSCF), without and with a whole core hole. Its electron leaves the cell, the valence electrons relax, and the atoms and the other core electrons are held. The hole has no spin, and there is no spin–orbit coupling. Such an energy holds a constant of the PAW file, so only its shift is given, from a reference in the same supercell. Our own code aligns each cell with the perfect one by its far atoms' core levels, and takes out the potential of a charged defect's images, as Kumagai and Oba's point charges (Phys. Rev. B 89, 195205) in the crystal's calculated static permittivity. Bader charges are from critic2, with the smooth valence density summed in the whole density's basins, so they can differ from all-electron ones. The warm-ups start from neutral atoms' density, which in a charged cell draws a harmless warning from VASP's mixer (BRMIX).", "definitions": "A positive shift is to a higher binding energy. It's that between two peaks of one sample, with one Fermi level, in the limit of few defects. A defect that moves the Fermi level also moves all the peaks together, which isn't counted. A charged defect's own potential is counted, with no screening by free carriers or by a nearby defect of the other sign. The initial-state part is from the Kohn–Sham core level in the ground state, and the screening part is the rest, which is negative where the electrons screen the hole better than at the reference. The final state is the one that an SCF with a closed shell reached, and there are no satellites, widths or intensities. Few atoms lie beside a dilute defect, so a shift doesn't show that its peak could be seen. A small v is a vacancy.", "lab_check": "This method missed its lab check, whose mark was a mean miss of 25%. On 36 shifts of a host's atom with one or two known bonds changed, r²SCAN's mean miss was 0.63 eV, or 56% of the measured shifts' mean size (59% in HSE06 and 52% in PBEsol). Of the 34 that were measured at 0.3 eV or more, it gave 33 the right sign and 1 almost no shift, but it gave the smaller shift of Si–H in silicon the wrong sign. All are lines of O, C, Si, Ge or As, so no metal's line was checked, and none was measured at a lone defect in a bulk crystal. They are of the same bond at a surface, at an interface or in a film, where its strain, screening and charge differ. Our shift was too large in 13 of the 14 where our defect was charged (mostly O–H), and too small in 15 of the 22 where it was neutral. On 6 shifts between two forms of a guest, mostly in heavily doped or implanted samples, r²SCAN's mean miss was 2.55 eV (89%), with every sign right. Most of that miss is from two shifts in SiO₂ between forms of opposite charge, which it made about 2.5 times too large.", "known_error": "In our tests in r²SCAN, a cell about twice as large moved 35 shifts at 16 charged defects by a mean 0.02 eV (1.5% of their mean size) and at most 0.08, and 12 shifts at 6 neutral ones by a mean 0.04 eV (6%) and at most 0.15, at a deep defect in silicon. A cutoff of 600 eV with harder PAW files for the light elements moved 20 shifts by a mean 0.01 eV (0.7%). Like atoms' core levels in the perfect cells differ by up to 0.04 eV, and mostly by under 0.01, so a shift of under 0.1 eV means little. Searching 61 defects again, with three times the random moves, found a lower state at 7 of their 183 stable charges (4%).", "notes": ["In our test on one pair of gas molecules, the frozen core of this PAW file for B made the B 1s shift 7% larger than all-electron ΔSCF's in PySCF.", "In our tests on a few gas molecules, the frozen core of this PAW file for Si made Si 2p shifts about 10% larger than all-electron ΔSCF's in PySCF with bonds to F or Cl, and about 20% with bonds to O."], "lines": [{"line": "B 1s", "atom": "B1", "which": "the defect's own B", "neighbours_in_r²SCAN": "3 Si at 1.93 to 1.95 Å", "Bader_charge_in_r²SCAN_e": -1.76, "against": "the line of B_Si(-1) in the same crystal", "note": "With the hole the lowest empty level lies only 0.03 eV in r²SCAN and 0.02 eV in PBEsol above the highest filled one, at this k-point, and the far atoms feel only part of the charge that they do of a hole in the perfect crystal (60% in PBEsol). So some charge may have fallen towards that hole, or another final state may lie close by, and this shift is less sure.", "shift_eV": {"r²SCAN": -3.01, "HSE06": -2.7, "PBEsol": -2.86}, "agreement_between_methods": "The three methods agree on the sign. They span 0.31 eV, or 11% of their mean size.", "parts_in_r²SCAN_eV": {"initial_state": -2.15, "screening": -0.86}, "alignment_and_images_included_in_r²SCAN_eV": -0.71, "reference_sites_in_r²SCAN": [{"neighbours": "4 C at 1.77 to 1.78 Å", "Bader_charge_e": 1.7}]}, {"line": "Si 2p", "atom": "Si4", "which": "the Si whose bonds the defect changes most, or one of several such, which is on or near a site of its own, 1.9 Å from the nearest part of the defect", "neighbours_in_r²SCAN": "3 C at 1.87 to 1.91 Å and 1 B at 1.95 Å", "Bader_charge_in_r²SCAN_e": 2.55, "against": "the line of Si on the same kind of site in the perfect crystal", "shift_eV": {"r²SCAN": -1.69, "HSE06": -1.65, "PBEsol": -1.64}, "shift_from_the_mean_line_of_all_its_sites_eV": {"r²SCAN": -1.67, "HSE06": -1.63, "PBEsol": -1.62}, "agreement_between_methods": "The three methods agree on the sign. They span 0.05 eV, or 3% of their mean size.", "parts_in_r²SCAN_eV": {"initial_state": -1.59, "screening": -0.1}, "alignment_and_images_included_in_r²SCAN_eV": -1.09, "reference_sites_in_r²SCAN": [{"share": 0.5, "neighbours": "4 C at 1.88 to 1.89 Å", "Bader_charge_e": 2.74, "shift_from_the_mean_eV": -0.02}, {"is_this_atom's": true, "share": 0.5, "neighbours": "4 C at 1.89 to 1.90 Å", "Bader_charge_e": 2.73, "shift_from_the_mean_eV": 0.02}]}, {"line": "C 1s", "atom": "C7", "which": "the C whose bonds the defect changes most, or one of several such, which is on or near a site of its own, 2.0 Å from the nearest part of the defect", "neighbours_in_r²SCAN": "3 Si at 1.78 to 1.80 Å", "Bader_charge_in_r²SCAN_e": -2.6, "against": "the line of C on the same kind of site in the perfect crystal", "shift_eV": {"r²SCAN": -2.88, "HSE06": -2.91, "PBEsol": -2.73}, "shift_from_the_mean_line_of_all_its_sites_eV": {"r²SCAN": -2.91, "HSE06": -2.94, "PBEsol": -2.75}, "agreement_between_methods": "The three methods agree on the sign. They span 0.18 eV, or 6% of their mean size.", "parts_in_r²SCAN_eV": {"initial_state": -2.55, "screening": -0.33}, "alignment_and_images_included_in_r²SCAN_eV": -1.09, "reference_sites_in_r²SCAN": [{"is_this_atom's": true, "share": 0.5, "neighbours": "4 Si at 1.88 to 1.90 Å", "Bader_charge_e": -2.73, "shift_from_the_mean_eV": -0.03}, {"share": 0.5, "neighbours": "4 Si at 1.89 Å", "Bader_charge_e": -2.73, "shift_from_the_mean_eV": 0.03}]}], "structure_in_r²SCAN": {"shape": "One B lies on a 4-fold site of C, with 3 Si at 1.93 to 1.95 Å. A 4-fold site of Si is empty, 1.84 Å from the B. The empty site of Si is of kind 1 of 2, which has 4 C at 1.88 to 1.89 Å in the perfect crystal. The site of C that holds B is of kind 1 of 2, which has 4 Si at 1.88 to 1.90 Å in the perfect crystal.", "largest_force_eV_per_Å": 0.02, "triplet_above_the_closed_shell_at_this_structure_and_k_point_eV": 0.77, "nearest_and_most_shifted_atoms": {"columns": "atom, x, y and z (Å from the defect's middle), Bader charge (e), and initial-state shift (eV; B 1s, C 1s and Si 2p) from its own site in the perfect crystal, or for one of the defect's own atoms from its reference", "rows": ["B1 0.754 0.433 -0.307 -1.76 -2.15", "Si2 2.302 -0.505 0.360 +2.57 -1.59", "Si3 0.712 2.244 0.359 +2.57 -1.59", "Si4 0.724 0.419 -2.255 +2.55 -1.59", "C5 -0.724 -2.347 -0.397 -2.60 -2.50", "C6 -0.716 -0.411 2.349 -2.60 -2.42", "C7 -2.404 0.550 -0.400 -2.60 -2.55", "Si8 -2.234 -3.052 0.279 +2.73 -1.38", "Si9 -2.232 -1.285 2.789 +2.73 -1.34", "Si10 -3.766 -0.405 0.278 +2.74 -1.39", "Si11 -2.296 2.193 0.285 +2.75 -1.51", "Si12 0.752 -3.082 0.285 +2.75 -1.50", "Si13 -0.750 -2.214 -2.178 +2.74 -1.53", "Si14 -2.297 0.461 -2.179 +2.74 -1.54", "Si15 0.758 -1.302 2.828 +2.74 -1.45", "Si16 -0.752 1.312 2.828 +2.74 -1.45"]}, "references": {"B_Si(-1)": "One B lies on a 4-fold site of Si, with 4 C at 1.77 to 1.78 Å. The site of Si that holds B is of kind 2 of 2, which has 4 C at 1.89 to 1.90 Å in the perfect crystal."}, "primitive_cell_Å": ["3.0779 0.0000 0.0000", "-1.5390 2.6655 0.0000", "0.0000 0.0000 10.0772"], "supercell_matrix": [[0, 4, 0], [2, -1, -1], [-5, -2, 0]], "nearest_image_Å": 12.3}, "run_times": ["r²SCAN relaxation in VASP, with core levels and a triplet's single point, 2 runs (159 to 160 atoms): 277 to 628 s each on 16 vCPUs (AMD EPYC).", "r²SCAN relaxation of the perfect cell in VASP, with core levels and Bader charges (160 atoms): 369 s on 16 vCPUs (AMD EPYC).", "r²SCAN single point in VASP, and its Bader charges in critic2, 3 runs (159 to 160 atoms): 228 to 258 s each on 16 vCPUs (AMD EPYC).", "r²SCAN single points without a core hole and with each, in VASP, from a semilocal warm-up, 4 runs (159 to 160 atoms): 379 to 1,012 s each on 16 vCPUs (AMD EPYC, Intel Xeon).", "HSE06 single point without a core hole, in VASP, from a semilocal warm-up, 3 runs (159 to 160 atoms): 375 to 651 s each on 16 vCPUs (AMD EPYC).", "HSE06 single point with a core hole, in VASP, from a semilocal warm-up, 8 runs (159 to 160 atoms): 397 to 5,597 s each on 16 vCPUs (AMD EPYC, Intel Xeon).", "PBEsol single points without a core hole and with each, in VASP, from a semilocal warm-up, 4 runs (159 to 160 atoms): 191 to 516 s each on 16 vCPUs (AMD EPYC).", "PBEsol single point without a core hole, in VASP, from a semilocal warm-up (160 atoms): 72 s on 16 vCPUs (AMD EPYC)."]}